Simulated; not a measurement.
{"formula": "La3Ni2RhSn3", "space_group": "P-62m", "property": "electric field gradients and quadrupole couplings", "method": {"name": "r²SCAN", "program": "our DFT code", "known_error": "In our tests on 74 crystals, 83 quadrupole couplings of various elements lay typically 10% from the measured ones, and within 25% four times in five, though small ones can be far off."}, "notes": ["The gradients are for atoms at rest. Vzz is the tensor's principal value of largest size. A coupling is the size of eQVzz/h, for the isotope's tabulated quadrupole moment Q (Stone, IAEA, INDC(NDS)-0833, 2021).", "Spin–orbit coupling is left out, which can move the gradients at and beside Sn. In our tests it moved some heavy elements' by next to nothing, and Bi's in Bi₂Se₃ by over half.", "The gradient at Ni is less sure than the known error says. In our repeats of gradients over 0.3 × 10²¹ V/m² that passed our other checks, our DFT code's and VASP's sizes differed by over a quarter at 17 of 48 sites of Ni and 12 of 44 of Ir, against 4% of all others."], "caution": "Some of these results are doubtful; see the notes after them.", "values": {"sites": {"La": {"Vzz_1e21_V_per_m2": 9.2, "asymmetry": 0.1, "Vzz_axis": "at right angles to c", "isotope": "139La", "quadrupole_coupling_size_MHz": 45.8, "highest_NQR_line_MHz": 9.81}, "Ni": {"Vzz_1e21_V_per_m2": 9.66, "asymmetry": 0.0, "isotope": "61Ni", "quadrupole_coupling_size_MHz": 37.9, "highest_NQR_line_MHz": 18.9}, "Rh": {"Vzz_1e21_V_per_m2": 3.35, "asymmetry": 0.0}, "Sn": {"Vzz_1e21_V_per_m2": 9.49, "asymmetry": 0.8}}}, "structure": {"cell": {"a": 7.47, "c": 4.191}, "sites": [["La", "3f", 0.4181, 0, 0], ["Ni", "2d", "1/3", "2/3", 0.5], ["Rh", "1a", 0, 0, 0], ["Sn", "3g", 0.7514, 0, 0.5]], "relaxed_in": "r²SCAN", "starting_structure": "a calculated one from the Open Quantum Materials Database"}, "ground_state": {"method": "r²SCAN", "program": "our DFT code", "energy_above_hull_meV_per_atom": 13, "magnetic_order": "none"}, "notes_on_the_results": {"notes": ["Among the atoms of La, Vzz lies along 3 different directions.", "At Ni, Rh and Sn, a coarser mesh of k-points may change the gradient by up to a quarter, or by 0.04 × 10²¹ V/m² where it is small.", "Where the asymmetry is near 1, Vzz's sign and axis say little."]}, "run_times": {"this_property": ["Our DFT code, r²SCAN single point with electric field gradients (9 atoms, 2,420 k-points): 33 s on 16 vCPUs (AMD EPYC).", "Our DFT code, r²SCAN single point with electric field gradients (9 atoms, 1,215 k-points): 44 s on 4 vCPUs (AMD EPYC).", "Together these used 12 vCPU-minutes."]}}